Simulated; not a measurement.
{"formula": "CaMg3Zn8", "space_group": "P3m1", "property": "plasma frequency and Fermi velocity", "method": {"name": "r²SCAN", "program": "The DFT code and BoltzTraP2 26.3.1", "known_error": "In our tests on 28 metals, its plasma frequencies missed the measured ones by 13% in the median and were mostly too high, most of all in the magnets Fe and FeSn, at 1.7 and 2.6 times the measured."}, "notes": ["BoltzTraP2 interpolated the bands from 884 irreducible k-points. The sums over the Fermi surface are at 300 K, without spin–orbit coupling. The plasma frequency is Drude's, unscreened. All electrons are taken to have one mean free path λ, which isn't calculated. Correlations that make electrons heavier are left out."], "structure": {"cell": {"a": 5.22, "c": 8.592}, "sites": [["Ca", "1a", 0, 0, 0], ["Mg", "1a", 0, 0, 0.3785], ["Mg", "1b", "1/3", "2/3", 0.4986], ["Mg", "1b", "1/3", "2/3", 0.8661], ["Zn", "1c", "2/3", "1/3", 0.4419], ["Zn", "1c", "2/3", "1/3", 0.9387], ["Zn", "3d", 0.4976, 0.5024, 0.1952], ["Zn", "3d", 0.836, 0.164, 0.6833]], "relaxed_in": "r²SCAN", "starting_structure": "a calculated one from the Alexandria database"}, "values": {"plasma_frequency_eV": 4.7, "rms_fermi_velocity_1e5_m_per_s": 6.83, "resistivity_times_mean_free_path_1e-16_ohm_m2": 16.4, "lowest_plasma_frequency_eV": 4.41, "highest_plasma_frequency_eV": 4.84, "resistivity_times_mean_free_path_along_best_axis_1e-16_ohm_m2": 15.5, "resistivity_times_mean_free_path_along_worst_axis_1e-16_ohm_m2": 18.7}, "ground_state": {"method": "r²SCAN", "program": "dft", "energy_above_hull_meV_per_atom": 20, "magnetic_order": "none"}, "notes_on_the_results": {"notes": ["The plasma frequency is 4.84 eV in the ab plane and 4.41 along c, with a root mean square of 4.70. On their own k-mesh, these sums have 0.31 states per eV and atom at the Fermi level.", "The resistivity times λ is 15.5 × 10⁻¹⁶ Ω m² in the ab plane and 18.7 along c, with a harmonic mean of 16.4."]}, "run_times": {"this_property": ["r²SCAN single point with band energies, 7 runs (12 atoms, 288 k-points): from 13 s (bands at 54 k-points) to 65 s (bands at 884 k-points) on 16 vCPUs (AMD EPYC), summing to 3.6 min.", "BoltzTraP2, band interpolation and Boltzmann transport, 4 runs (12 atoms, 8 bands): from 11 s (147 irreducible k-points) to 21 s (884 irreducible k-points) on 4 vCPUs (AMD EPYC), summing to 56 s.", "Together these used 61 vCPU-minutes."]}}